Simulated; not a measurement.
{"formula": "Sr4SeS3", "space_group": "C2/m", "property": "lattice thermal conductivity", "of": {"temperature_K": 300}, "method": {"name": "the phonons' Boltzmann equation with three-phonon, four-phonon and isotope scattering, and wave-like tunnelling between branches, on forces from r²SCAN+rVV10", "program": "The DFT code, phono3py 4.13 and FourPhonon 1.3, with our own scripts for the force constants", "known_error": "In our test of r²SCAN near 300 K on 44 crystals that are bonded in three dimensions, it lay typically 13% above single crystals' measured values and 50% above polycrystals', and one in ten was off by a factor of 2."}, "notes": ["Se and S are ordered here on sites with like surroundings, over which a real sample may mix them at random. The conductivity is the ordered model's. Scattering by disorder is left out, so the disordered alloy's may be several times lower, above all where it mixes unlike masses.", "The conductivity is a mean over directions, for the perfect lattice as it is at 0 K, whether or not that survives to this temperature.", "The force constants were fitted to the forces in 178 randomly displaced supercells, with Born charges found by perturbation theory with r²SCAN.", "The strongest bonds set the cubic forces' share, which says little of a loosely held atom.", "The carriers' medians are weighted by the heat that each mode carries, and that of the free path needn't be the product of the other two. These medians follow whichever modes still carry the heat, so more scattering can raise them.", "Branches are counted from the lowest at each wavevector.", "The phonons' mesh has 1,350 wavevectors, and a listed mode's share of the heat is that of all its equivalent wavevectors together. The modes nearest Γ also stand for the longer waves that the mesh misses, so their shares, and those of the lowest frequencies, depend on the mesh.", "Tunnelling between branches is in the conductivity, and is left out of the shares of the heat and of the medians.", "An element's sites are numbered in the order in which the structure lists them.", "Wavevectors q are in the reciprocal axes of the conventional cell.", "The remaining notes are on the crystal's structure and ground state.", "The gap in r²SCAN+rVV10 is typically 20 to 30% too narrow, by our tests."], "structure": {"cell": {"a": 14.241, "b": 4.293, "c": 7.44, "beta": 100.04}, "sites": [["Sr", "4i", 0.1255, 0, 0.3804], ["Sr", "4i", 0.3714, 0, 0.129], ["Se", "2a", 0, 0, 0], ["S", "2d", 0, 0.5, 0.5], ["S", "4i", 0.2514, 0, 0.7491]], "relaxed_in": "r²SCAN+rVV10", "starting_structure": "a calculated one from the Materials Project"}, "values": {"conductivity_W_per_m_K": 7.5, "conductivity_by_axis_W_per_m_K": {"a": 7.5, "b": 8.1, "c": 6.8}, "isotopically_pure_conductivity_W_per_m_K": 7.5, "conductivity_in_100_nm_grains_W_per_m_K": 4.6, "conductivity_by_axis_within_one_100_nm_grain_W_per_m_K": {"a": 4.5, "b": 5.0, "c": 4.3}, "frequency_below_which_heat_is_carried_in_100_nm_grains_cm-1": {"50%": 75, "90%": 135}, "percent_of_heat_by_the_lowest_three_branches_in_100_nm_grains": 62, "lattice_thermal_diffusivity_mm2_per_s": 5.3, "isochoric_heat_capacity_MJ_per_m3_K": 1.41, "heat_carriers": {"median_free_path_nm": 45, "median_speed_km_per_s": 2.4, "median_lifetime_ps": 17, "percent_of_heat_capacity_that_carries_half_the_heat": 2.4}, "frequency_below_which_heat_is_carried_cm-1": {"50%": 60, "90%": 124}, "percent_of_heat_by_frequency_cm-1": {"0 to 20": 7, "20 to 40": 23, "40 to 60": 19, "60 to 80": 21, "80 to 100": 13, "100 to 120": 6, "120 to 140": 6, "140 to 160": 2, "over 160": 3}, "percent_of_heat_by_branch": {"1": 37, "2": 19, "3": 19, "4": 4, "5": 3, "6": 2, "7 to 24": 17}, "modes_that_carry_the_most_heat": [{"branch": 3, "at": "q = (1/5, 0, 0)", "equivalent_wavevectors": 2, "frequency_cm-1": 22, "speed_km_per_s": 4.7, "lifetime_ps": 260, "percent_of_heat": 3.7}, {"branch": 1, "at": "q = (0, 1/15, 0)", "equivalent_wavevectors": 2, "frequency_cm-1": 13, "speed_km_per_s": 2.6, "lifetime_ps": 630, "percent_of_heat": 3.1}, {"branch": 1, "at": "q = (1/5, 1/15, −1/9)", "equivalent_wavevectors": 4, "frequency_cm-1": 21, "speed_km_per_s": 2.5, "lifetime_ps": 240, "percent_of_heat": 1.8}, {"branch": 1, "at": "q = (1/5, 1/15, 0)", "equivalent_wavevectors": 4, "frequency_cm-1": 18, "speed_km_per_s": 2.7, "lifetime_ps": 160, "percent_of_heat": 1.4}, {"branch": 3, "at": "q = (0, 1/15, 1/9)", "equivalent_wavevectors": 4, "frequency_cm-1": 35, "speed_km_per_s": 4.8, "lifetime_ps": 35, "percent_of_heat": 1.0}, {"branch": 3, "at": "q = (0, 1/15, 0)", "equivalent_wavevectors": 2, "frequency_cm-1": 26, "speed_km_per_s": 4.9, "lifetime_ps": 51, "percent_of_heat": 0.9}, {"branch": 1, "at": "q = (0, 1/15, 2/9)", "equivalent_wavevectors": 4, "frequency_cm-1": 29, "speed_km_per_s": 2.5, "lifetime_ps": 150, "percent_of_heat": 0.9}, {"branch": 1, "at": "q = (2/5, 1/15, 1/9)", "equivalent_wavevectors": 4, "frequency_cm-1": 32, "speed_km_per_s": 2.5, "lifetime_ps": 140, "percent_of_heat": 0.8}], "heat_capacity_weighted_anharmonic_linewidth_percent_of_frequency": 1.0, "cubic_forces_at_classical_thermal_displacements_percent_of_harmonic": 18, "four_phonon_percent_of_heat_carrying_phonons_scattering": 7, "tunnelling_percent_of_conductivity": 2}, "ground_state": {"method": "r²SCAN+rVV10", "program": "dft", "energy_above_hull_meV_per_atom": 5, "magnetic_order": "none"}, "notes_on_the_results": {"notes": ["The conductivity would be 9% higher without four-phonon scattering, and 1% lower in the relaxation-time approximation.", "Our own correction for the longest sound waves, which phono3py's mesh samples poorly, gives 8% of the conductivity.", "The grains' walls are taken to scatter every phonon. The conductivity in grains includes 0.15 W/(m K) of tunnelling, which was calculated again with the walls' scattering added to the modes' widths. The values by axis within one grain include tunnelling.", "By the fitted force constants, the lowest optical mode at Γ is 89 cm⁻¹, moving the atoms mostly along b, with 73% of its kinetic energy on Sr (49% on Sr1 and 25% on Sr2) and 22% on Se; and the lowest mode of the waves that double the cell, at q = (0, 0, 1/2), is 56 cm⁻¹, moving the atoms mostly along b, with 62% of its kinetic energy on Sr (55% on Sr2) and 30% on Se. A mode can be low because its atoms are heavy, so these shares needn't show which atom is held most loosely.", "A separate calculation of its harmonic spectrum, by frozen waves, found no imaginary mode at its own wavevectors."]}, "run_times": {"this_property": ["Drawing of randomly displaced supercells: 1 s on 4 vCPUs (Intel Xeon).", "r²SCAN+rVV10 single point, 86 runs: from 5 s (32 atoms, 2×2×2 k-mesh) to 23 s (40 atoms, 6 k-points) on 16 vCPUs, summing to 16 min.", "r²SCAN+rVV10 single point, 96 runs: from 8 s (24 atoms, 2×2×2 k-mesh) to 2.5 min (24 atoms, 3×3×3 k-mesh) on 4 vCPUs, summing to 45 min.", "r²SCAN DFPT permittivity and Born charges with their ground state (8 atoms, 48 k-points, further k-points of its own for the field's response): 79 s on 4 vCPUs (Intel Xeon Platinum 8488C).", "phono3py and FourPhonon, phonon Boltzmann transport with three-phonon scattering and randomly sampled four-phonon processes, after a fit of force constants to given forces (8 atoms, 1,350 three-phonon q-points): 6.0 min on 16 vCPUs (AMD EPYC).", "Together these used 9.1 vCPU-hours."]}}